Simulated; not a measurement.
{"formula": "Ni3Se8", "space_group": "R-3", "property": "a calculation that gave no result", "of": {"calculation": "magnetocrystalline anisotropy", "settings": {"functional": "r2SCAN", "self-consistent": false}}, "method": {"name": "magnetocrystalline anisotropy, for the crystal as relaxed in r²SCAN", "program": "dft"}, "notes": ["The remaining notes are on the crystal's structure and ground state.", "Without a U, r²SCAN can turn an insulating sulfide or selenide with moments into a metal, as r²SCAN did GaV₄S₈ in our tests, though most such metals had no gap in HSE06 either.", "r²SCAN can give a metal moments that are too large, or that the real one lacks, and can choose the wrong order."], "caution": "The crystal's structure or ground state is in some doubt; see the notes after the results.", "structure": {"cell": {"a": 8.518, "c": 10.164}, "sites": [["Ni", "9d", 0.5, 0, 0.5], ["Se", "6c", 0, 0, 0.1173], ["Se", "18f", 0.0158, 0.2611, 0.3711]], "relaxed_in": "r²SCAN", "starting_structure": "a calculated one, made by putting other elements into a structure from the Materials Project or the Crystallography Open Database and relaxing it with the learned potential PET-OMat"}, "ground_state": {"method": "r²SCAN", "program": "dft", "energy_above_hull_meV_per_atom": 31, "magnetic_order": "ferrimagnetic", "kind_of_order_is_decided_in_this_method": false}, "notes_on_the_results": {"notes": ["The anisotropy is not settled, since the spins' response to spin–orbit coupling comes out unstable. An unstable response may be the method's fault, or the calculated collinear order may be no minimum.", "The remaining notes are on the crystal's structure and ground state.", "The magnetic order is undecided, since most of the net moment is that of Ni spins, alone or in chains or layers, on which the other spins' couplings largely cancel, and no order was obtained that differs only in that these alternate.", "In its magnetic order, a distortion strains the crystal by up to 0.3%, which is averaged out in the structure that is given."]}, "run_times": {"this_calculation": ["r²SCAN single point with force-theorem magnetic anisotropy, stopped by an error, 3 runs (11 atoms, 224 k-points, spin-polarised): 4.5 to 8.1 min each on 16 vCPUs (Intel Xeon), summing to 17 min."]}}